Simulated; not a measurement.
{"formula": "Co3RhS6", "space_group": "R-3", "property": "effective masses", "method": {"name": "r²SCAN without spin–orbit coupling or phonons, as the bare bands' conductivity masses, averaged over each edge's carriers at 300 K", "program": "The DFT code and BoltzTraP2 26.3.1", "known_error": "Our tests don't cover masses that fail their checks, or that are from a gap under 0.1 eV."}, "notes": ["Carrier masses, by BoltzTraP2 on the DFT code's bands in r²SCAN without spin–orbit coupling, whose gap is 0.07 eV. They are averaged over the carriers in all of a band edge's valleys at 300 K, with one relaxation time. Below, k is in the reciprocal axes of the conventional cell. The figures in these notes are only a guide, and aren't given as values."], "caution": "Some of these results are doubtful; see the notes after them.", "structure": {"cell": {"a": 5.766, "c": 16.179}, "sites": [["Co", "3a", 0, 0, 0], ["Co", "6c", 0, 0, 0.3212], ["Rh", "3b", 0, 0, 0.5], ["S", "18f", 0.0086, 0.3207, 0.5947]], "relaxed_in": "r²SCAN", "starting_structure": "a calculated one from the Alexandria database"}, "values": {"electron_mass_mₑ": null, "hole_mass_mₑ": null}, "ground_state": {"method": "r²SCAN", "program": "dft", "energy_above_hull_meV_per_atom": 58, "magnetic_order": "none"}, "notes_on_the_results": {"notes": ["Electrons, whose edge lies at Γ: 0.54 mₑ in the ab plane and 0.21 along c, with a harmonic mean of 0.36. Their density-of-states mass, with all bands and valleys, is 0.71 mₑ. Two bands meet at the edge.", "Holes, whose edge lies at a point near k = (0.26, −0.01, 0.7): 1.19 mₑ in the ab plane and 0.76 along c, with a harmonic mean of 1.00. Their density-of-states mass, with all bands and valleys, is 6.18 mₑ. At the edge's own wavevector, the next band lies 0.23 eV lower. Among the states within 0.1 eV of the edge, that vertical distance falls to about 0.05 eV.", "With a gap under 0.1 eV the masses are unsure, since a slight error in the levels could close it, or change a light mass greatly.", "The remaining notes are on the crystal's structure and ground state.", "In r²SCAN, a gap as narrow as this crystal's is often half the real one, or less."]}, "run_times": {"this_property": ["r²SCAN single point with band energies, 5 runs (10 atoms, 7×7×7 k-mesh): from 15 s (bands at 60 k-points) to 17 s (bands at 320 k-points) on 16 vCPUs (AMD EPYC), summing to 80 s.", "r²SCAN single point with band energies (10 atoms, 7×7×7 k-mesh, bands at 1 k-point): 13 s on 4 vCPUs (AMD EPYC).", "BoltzTraP2, band interpolation and Boltzmann transport (10 atoms, 6 bands, 585 irreducible k-points): 10 s on 4 vCPUs (AMD EPYC).", "Together these used 23 vCPU-minutes."]}}